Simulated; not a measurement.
{"formula": "Ba2Zn(PO4)2", "space_group": "C2/m", "property": "band gap", "method": {"name": "HSE06, without phonons or spin–orbit coupling, but for the values that name the coupling", "program": "dft"}, "notes": ["Coordinates of k are in the reciprocal axes of the conventional cell."], "values": {"band_gap_eV": 5.43, "gap_type": "indirect", "valence_top_at": "zone-boundary point k = (1, 0, 0)", "conduction_bottom_at": "Γ", "least_direct_gap_eV": 5.7, "least_direct_gap_at": "Γ", "band_gap_with_spin_orbit_eV": 5.43}, "structure": {"cell": {"a": 12.203, "b": 5.199, "c": 6.877, "beta": 105.4}, "sites": [["Ba", "4i", 0.3258, 0, 0.2862], ["Zn", "2a", 0, 0, 0], ["P", "4i", 0.3644, 0, 0.798], ["O", "4i", 0.2438, 0, 0.654], ["O", "4i", 0.453, 0, 0.6788], ["O", "8j", 0.1249, 0.2583, 0.0638]], "relaxed_in": "r²SCAN", "starting_structure": "a calculated one, made by putting other elements into a structure from the Materials Project or the Crystallography Open Database and relaxing it with the learned potential PET-OMat"}, "ground_state": {"method": "r²SCAN", "program": "dft", "energy_above_hull_meV_per_atom": 37, "band_gap_eV": 4.17, "magnetic_order": "none"}, "notes_on_the_results": {"notes": ["Spin–orbit coupling doesn't change the gap in r²SCAN on this structure, and so is taken not to change HSE06's."], "on_the_method": {"known_error": "In our tests on crystals other than halides to which it gave 4 to 6 eV, HSE06 missed 14 measured band gaps by 0.4 eV on average, nearly always too narrow, and 28 edges of absorption by as much, either way."}}, "run_times": {"this_property": ["HSE06 single point with band energies (13 atoms, 30 k-points, bands at 4 k-points): 16 s on 16 vCPUs (AMD EPYC).", "r²SCAN+SOC single point with band energies (13 atoms, 48 k-points, with a search for the band edges over many further k-points): 15 s on 16 vCPUs (AMD EPYC).", "Together these used 8.3 vCPU-minutes.", "Of these, the runs added for a study of the band edges with spin–orbit coupling (methods run: r²SCAN+SOC) used 4.0 vCPU-minutes.", "A calculation may also rest on runs that weren't added for it."]}}